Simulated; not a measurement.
{"formula": "BaAl2Si2O8", "space_group": "P2_1/c", "property": "electronic permittivity and Born charges", "method": {"name": "HSE06 perturbation theory, with the ions held, on the structure from r²SCAN", "program": "dft", "known_error": "In our tests of HSE06 on 19 crystals without moments, the electronic permittivity was typically 2% from the measured one, and at worst 35% too low."}, "notes": ["The indices and the reflectance, at normal incidence, hold well below the gap and above the vibrations, and the polarisability is by Clausius and Mossotti's relation. A single permittivity is a mean over directions, and the single index and the reflectance follow from the mean electronic permittivity. The principal indices are listed lowest first, and the birefringence is their spread.", "Tensors have x along a and y in the plane of a and b, and a Born tensor is that of the atom at its site's listed position, with a row for each direction of the field. An element's sites are numbered in the structure's order.", "The structure's stability wasn't tested in HSE06.", "The remaining notes are on the crystal's structure and ground state.", "The gap in r²SCAN is typically 20 to 30% too narrow, by our tests."], "values": {"electronic_permittivity": 2.46, "refractive_index": 1.57, "principal_refractive_indices": [1.558, 1.573, 1.574], "birefringence": 0.016, "reflectance_below_the_gap": 0.049, "electronic_polarisability_Å3_per_formula_unit": 14.6, "electronic_permittivity_tensor": [[2.47, 0, 0], [0, 2.48, 0], [0, 0, 2.43]], "born_charges_e": [{"site": "Ba", "mean": 2.64, "tensor": [[2.81, 0.05, 0], [0.05, 2.67, -0.14], [-0.02, -0.14, 2.43]]}, {"site": "Al1", "mean": 2.7, "tensor": [[2.73, -0.16, 0.03], [0.06, 2.73, -0.05], [0.21, 0.06, 2.65]]}, {"site": "Al2", "mean": 2.63, "tensor": [[2.58, 0, -0.09], [-0.03, 2.68, 0.12], [0.01, 0.03, 2.63]]}, {"site": "Si1", "mean": 3.02, "tensor": [[3.01, 0.01, 0.01], [0.09, 3.01, 0.04], [0, -0.03, 3.04]]}, {"site": "Si2", "mean": 3.1, "tensor": [[3.1, 0.13, -0.04], [0.01, 3.16, -0.07], [-0.24, 0.04, 3.04]]}, {"site": "O1", "mean": -1.74, "tensor": [[-1.43, 0.17, 0.23], [0.14, -2.23, 0.42], [0.23, 0.39, -1.57]]}, {"site": "O2", "mean": -1.77, "tensor": [[-1.64, -0.12, 0.38], [-0.04, -1.93, 0.35], [0.35, 0.36, -1.73]]}, {"site": "O3", "mean": -1.78, "tensor": [[-1.46, -0.12, -0.37], [-0.13, -1.72, 0.41], [-0.42, 0.48, -2.14]]}, {"site": "O4", "mean": -1.77, "tensor": [[-2.49, 0, -0.09], [-0.03, -1.16, -0.04], [-0.09, -0.01, -1.67]]}, {"site": "O5", "mean": -1.71, "tensor": [[-2.68, -0.06, -0.08], [-0.09, -1.24, 0.01], [-0.07, 0, -1.23]]}, {"site": "O6", "mean": -1.78, "tensor": [[-1.59, 0.11, 0.54], [0.14, -1.62, 0.26], [0.59, 0.33, -2.13]]}, {"site": "O7", "mean": -1.77, "tensor": [[-1.52, 0.08, -0.22], [0.03, -2.21, 0.41], [-0.2, 0.41, -1.6]]}, {"site": "O8", "mean": -1.76, "tensor": [[-1.43, -0.04, -0.31], [-0.01, -2.13, 0.51], [-0.34, 0.46, -1.73]]}]}, "measured": ["Measured: refractive index 1.5824 (paracelsian, at 589 nm).", "Measured on BaAl2Si2O8 (celsian, C2/c): size of the birefringence 0.01 (at 589 nm)."], "structure": {"cell": {"a": 8.588, "b": 9.606, "c": 9.078, "beta": 90.17}, "sites": [["Ba", "4e", 0.249, 0.0887, 0.1028], ["Al", "4e", 0.0724, 0.6932, 0.0638], ["Al", "4e", 0.4306, 0.0785, 0.7246], ["Si", "4e", 0.0628, 0.0834, 0.7321], ["Si", "4e", 0.4409, 0.6988, 0.0684], ["O", "4e", 0.0039, 0.5727, 0.1945], ["O", "4e", 0.0456, 0.6364, 0.6315], ["O", "4e", 0.0502, 0.1849, 0.5905], ["O", "4e", 0.2408, 0.0885, 0.794], ["O", "4e", 0.265, 0.6646, 0.0199], ["O", "4e", 0.4404, 0.1846, 0.57], ["O", "4e", 0.4558, 0.6407, 0.6278], ["O", "4e", 0.4993, 0.5903, 0.1962]], "relaxed_in": "r²SCAN", "starting_structure": "a measured one from the Crystallography Open Database"}, "ground_state": {"method": "r²SCAN", "program": "dft", "energy_above_hull_meV_per_atom": 0, "magnetic_order": "none"}, "run_times": {"this_property": ["HSE06 single point (52 atoms, 4 k-points): 30 s on 16 vCPUs (Intel Xeon).", "HSE06 DFPT permittivity and Born charges with their ground state (52 atoms, 4 k-points, further k-points of its own for the field's response): 2.1 min on 32 vCPUs (Intel Xeon).", "Together these used 76 vCPU-minutes."]}}